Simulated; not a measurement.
{"formula": "Mg2CrGa3", "space_group": "Cmcm", "property": "band gap", "method": {"name": "HSE06, without phonons or spin–orbit coupling", "program": "dft", "known_error": "In our tests HSE06 closed several narrow gaps, of up to 0.3 eV, and an optical one of 0.75 eV. A zero can also be false where the real crystal has a lower symmetry."}, "notes": ["The remaining notes are on the crystal's structure and ground state.", "r²SCAN can give a metal moments that are too large, or that the real one lacks, and can choose the wrong order."], "values": {"band_gap_eV": 0.0}, "structure": {"cell": {"a": 5.483, "b": 8.761, "c": 8.594}, "sites": [["Mg", "8f", 0, 0.3253, 0.0674], ["Cr", "4c", 0, 0.8391, 0.25], ["Ga", "4a", 0, 0, 0], ["Ga", "8g", 0.2357, 0.5863, 0.25]], "relaxed_in": "r²SCAN", "starting_structure": "a calculated one, made by putting other elements into a structure from the Materials Project or the Crystallography Open Database and relaxing it with the learned potential PET-OMat"}, "ground_state": {"method": "r²SCAN", "program": "dft", "energy_above_hull_meV_per_atom": 0, "band_gap_eV": 0.0, "magnetic_order": "antiferromagnetic"}, "run_times": {"this_property": ["HSE06 single point with band energies (24 atoms, 54 k-points, bands at 13 k-points, spin-polarised): 91 s on 32 vCPUs (AMD EPYC).", "HSE06 single point (24 atoms, 54 k-points, spin-polarised): 58 s on 32 vCPUs (AMD EPYC).", "Together these used 79 vCPU-minutes."]}}